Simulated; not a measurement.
{"formula": "As2S3", "space_group": "P-1", "property": "vacancy", "of": {"defect": "As vacancy", "site": ["As", "2i", 0.3911, 0.3616, 0.6723], "charge": 0}, "method": {"name": "r²SCAN+rVV10 supercell, relaxed in a fixed cell", "program": "dft", "known_error": "In 25 pure metals the vacancy's energy was 0.3 eV from the measured one on average and up to 1.1 eV off, and five vacancies other than O's in compounds with a gap were 0.2 to 1.1 eV too low; no alloy or metallic compound was checked, and of magnetic compounds only two oxides, whose O vacancies were 0.3 and 0.9 eV too high."}, "notes": ["It is in a supercell of 60 atoms that repeats every 10.5 Å.", "In the compound the chemical potential of As is at most its element's, and wherever it is lower, the vacancy costs less by as much.", "Only the neutral defect was calculated, though in a crystal with a gap a charged one may cost less.", "An element's sites are numbered in the order in which the structure lists them.", "The remaining notes are on the crystal's structure and ground state.", "A real form can lie above another if it is made at high pressure or temperature. DFT can also misrank two forms, as r²SCAN puts rutile above anatase, and hcp Co above bcc.", "The gap in r²SCAN+rVV10 is typically 20 to 30% too narrow, by our tests."], "structure": {"cell": {"a": 5.759, "b": 8.807, "c": 10.266, "alpha": 77.9, "beta": 76.19, "gamma": 89.85}, "sites": [["As", "2i", 0.0648, 0.1369, 0.3318], ["As", "2i", 0.1881, 0.8271, 0.1626], ["As", "2i", 0.3766, 0.6764, 0.8339], ["As", "2i", 0.3911, 0.3616, 0.6723], ["S", "2i", 0.0543, 0.2759, 0.6262], ["S", "2i", 0.0985, 0.0804, 0.1213], ["S", "2i", 0.2475, 0.4236, 0.881], ["S", "2i", 0.2427, 0.3802, 0.2523], ["S", "2i", 0.311, 0.7761, 0.6228], ["S", "2i", 0.4986, 0.1182, 0.7556]], "relaxed_in": "r²SCAN+rVV10", "starting_structure": "a measured one from the Crystallography Open Database"}, "values": {"formation_energy_with_its_atom_put_in_its_element_eV": 1.68, "the_same_with_no_atom_moved_eV": 3.93, "element_as": "grey As (space group R-3m)", "change_of_net_moment_muB": 1.0}, "ground_state": {"method": "r²SCAN+rVV10", "program": "dft", "energy_above_hull_meV_per_atom": 6, "magnetic_order": "none"}, "notes_on_the_results": {"notes": ["Of the sites that DFT relaxed, the cheapest is As4.", "Relaxing moves the nearest atoms: 3 S by between 1.65 Å inwards and 0.04 Å outwards. The distances that shorten by 0.4 Å or more, to under 3.6 Å, are 2 S–S from 3.36 to 2.06 Å and 1 As–S from 3.89 to 3.28 Å.", "The crystal's gap in r²SCAN+rVV10 is 2.03 eV, and the vacancy leaves 1.0 electrons in it, about 0.3 eV above the valence band, and 1.0 empty states in it, about 1.4 eV above the valence band.", "A learned potential (PET-OMat) gave DFT its first guesses. It also pushed the atoms around this vacancy to look for other minima, and the lowest that it reached in that way led DFT to a higher form. DFT also started from the undistorted crystal, and that gave the form that counts. 18 further starting structures for DFT, on three of the sites, had a new bond between two of the vacancy's anions, or one anion moved into the empty site. Those gave no clearly lower form. Also relaxed: As2 from a pushed guess, at the same energy (its largest move is S's 1.99 Å, its shortest new contact is S–S at 2.04 Å and its highest filled level lies about 0.5 eV above the valence band); As1 from its first guess, at the same energy (its largest move is S's 1.99 Å, its shortest new contact is S–S at 2.05 Å and its highest filled level lies about 0.3 eV above the valence band); As3 from its first guess, at the same energy (its largest move is S's 2.10 Å, its shortest new contact is S–S at 2.04 Å and its highest filled level lies about 0.5 eV above the valence band); As2 from a starting structure with an anion in the empty site, 0.06 eV higher; As3 from a starting structure with an anion in the empty site, 0.07 eV higher; As4 from a pushed guess, 0.08 eV higher; As1 from a starting structure with an anion in the empty site, 0.08 eV higher; As3 from a starting structure with an anion in the empty site, 0.22 eV higher; As2 from its first guess, 0.22 eV higher; As4 from its first guess, 0.25 eV higher; As2 from a starting structure with bonded anions, 0.31 eV higher; As1 from a pushed guess, 0.32 eV higher; and 3 more.", "The remaining notes are on the crystal's structure and ground state.", "The crystal lies 6 meV per atom above another structure of this formula, a measured one (COD 9008211) in space group P2_1/c."]}, "run_times": {"this_property": ["The learned potential PET-OMat, relaxations of a supercell with a vacancy (59 atoms, 4 defect positions): 2.0 min on 16 vCPUs (AMD EPYC).", "r²SCAN+rVV10 relaxation in a fixed cell, 61 runs (4 k-points): from 28 s (59 atoms, 8 steps) to 2.2 min (59 atoms, spin-polarised, 10 steps) on 16 vCPUs (AMD EPYC), summing to 52 min.", "r²SCAN+rVV10 single point, 75 runs: from 13 s (20 atoms, 36 k-points) to 70 s (59 atoms, 12 k-points, spin-polarised) on 16 vCPUs (AMD EPYC), summing to 37 min.", "r²SCAN+rVV10 single point (20 atoms, 12 k-points): 10 s on 4 vCPUs (AMD EPYC).", "Together these used 24 vCPU-hours.", "Its runs, timed or not, include those on the perfect crystal, but not any shared ones behind its element's energy."]}}